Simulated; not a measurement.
{"material": "amorphous SiO₂/largely crystalline HfO₂ with an oxide layer of 75% Li and 25% V", "family": "dipole layers between amorphous silica and largely crystalline hafnia", "design": {"dopant": "V", "codopant": "Li", "share": 75}, "added_cations_1e14_per_cm2": {"Li": 5.44, "V": 1.81}, "method": "Learned potentials made this structure. NEP89 quenched the two films, and PET-MAD relaxed them, and then, with every mass set to 25 u, melted the middle of the stack at 5000 K, held it at 3200 K for 4.5 ps, cooled it to 1400 K in 9 ps and then to 100 K, and relaxed it. r²SCAN at 500 eV (PAW, Γ point, dipole correction) then relaxed it for up to 12 steps, towards 0.12 eV/Å. Atoms tagged 0 stayed where the potentials put them, and those tagged 2 moved as one body. The undoped stacks' and crystalline oxides' values were calculated beforehand in the DFT code, with the same PAW files. A threshold shift is the vacuum step of a blank, which is the same stack with a layer of HfO₂, less this stack's.", "check_against_measurements": "This method missed its check: for six elements, differences between mean shifts were 0.32 V off, where 0.25 was allowed and predicting no change gives 0.44. That supports a large change's direction, and not its size. The other quantities are unchecked. No measured shift was compared for Li. No measured shift was compared for V.", "limits": "There is no silicon channel, gate metal or fixed charge, and the layer was put at the interface by hand. The potentials have no explicit long-range electrostatics. PET-MAD's energies favour large dipoles more than r²SCAN's do, so it probably exaggerates differences between layers. The slab's free faces can set its gap. The melt's height is fixed by an assumed volume for each oxide, which the added thickness mostly repeats.", "note": "This is one small glass. Its step scatters from glass to glass by 0.6 to 1.2 V, depending on the layer, so only the mean of many is a prediction. A state's shares are as the DFT code divides it among the atoms, and another division would give other shares.", "zero_of_the_shifts": "The blank only adds HfO₂ to HfO₂, which should shift nothing, yet its vacuum step lies 0.26 ± 0.05 V from that of the stack with no layer, for an unknown cause. So the zero of these shifts is unsure by about that much, and those from the blank were mostly more negative than the measured ones.", "threshold_shift_of_all_cells_V": {"mean": -0.813, "standard_error": 0.087, "cells": 126, "mean_from_the_stack_with_no_layer": -0.547}, "r2SCAN": {"vacuum_step_hafnia_less_silica_eV": -2.084, "slab_gap_eV": 1.637, "highest_filled_state_shares": {"O": 0.9, "Si": 0.04, "Hf": 0.0, "Li": 0.05, "V": 0.0}, "lowest_empty_state_shares": {"O": 0.28, "Si": 0.0, "Hf": 0.05, "Li": 0.0, "V": 0.67}, "threshold_shift_V": 0.656, "largest_force_left_eV_per_angstrom": 0.101, "dopants": {"Li": {"effective_coordination_number": 2.62, "oxygen_bond_angstrom": 1.93, "share_of_its_oxygens_on_Si": 0.58, "share_of_its_oxygens_on_Hf": 0.67}, "V": {"effective_coordination_number": 3.84, "oxygen_bond_angstrom": 1.707, "share_of_its_oxygens_on_Si": 0.12, "share_of_its_oxygens_on_Hf": 0.75}}, "Si_O_Si_bridges": 42, "oxygens_on_one_Si": 12, "O_O_bonds": 0}, "structure_from_the_learned_potentials": {"cell_angstrom": [10.5, 10.5, 28.0], "elements": "O Si Si Si O O O Si O O O Si Si O Si O Si Si Si O Si O O Si O O O Si Si O O O O O Si O O Si O O Si O O O O Si O O Si O O O O Si O Si O O O Si Si O O Si O O O O O O O O O O O O O O O Hf O O O Hf O O O Hf O O Hf O Hf O O O O Hf O O O Hf O O Hf O O Hf Hf Hf O O O Hf O Hf O O O O O Hf Hf Hf Hf O O O Hf Hf O O Hf O O O Hf Hf Hf O Hf O O O O O O Li O V O Li V Li O O Li O Li Li", "tags": "0011110000011011100100011010011000111010011111001101010011111000110111101221211111121212122121112112222112212112212122121212211112221222112122211111111111111111", "positions_angstrom": [[3.377, 3.662, 5.86], [4.443, 4.417, 6.844], [7.287, 6.726, 8.929], [4.082, 8.612, 12.473], [7.008, 6.032, 10.35], [0.29, 8.624, 14.523], [4.053, 10.207, 8.309], [3.452, 9.07, 7.306], [10.32, 10.194, 5.674], [0.429, 7.787, 6.957], [9.6, 4.135, 7.172], [0.024, 7.3, 15.361], [7.17, 8.589, 12.836], [0.727, 4.237, 5.217], [6.438, 3.038, 11.887], [5.59, 8.813, 13.128], [0.653, 7.816, 11.241], [1.226, 7.245, 8.306], [0.24, 4.218, 8.29], [5.298, 3.117, 10.676], [5.361, 7.169, 6.789], [0.87, 9.965, 8.129], [9.397, 2.346, 5.183], [8.672, 8.973, 10.367], [0.841, 1.226, 9.94], [4.699, 8.564, 6.402], [7.955, 2.809, 11.181], [9.644, 3.925, 5.585], [10.428, 0.563, 8.804], [1.292, 6.386, 11.668], [9.215, 10.323, 9.636], [4.219, 6.012, 6.722], [7.773, 5.666, 7.816], [6.551, 6.678, 5.797], [1.41, 2.084, 11.208], [4.054, 9.237, 11.038], [9.93, 3.823, 9.599], [0.819, 9.331, 6.629], [6.166, 2.064, 13.115], [2.749, 7.837, 8.144], [1.814, 3.294, 6.063], [8.281, 7.978, 9.144], [1.436, 0.674, 15.313], [7.906, 9.3, 14.076], [9.021, 5.096, 11.765], [2.782, 5.816, 12.035], [6.019, 4.172, 6.452], [0.948, 5.666, 8.402], [9.36, 3.646, 11.105], [7.389, 9.29, 11.339], [9.992, 1.498, 7.551], [9.566, 8.137, 11.453], [1.41, 1.772, 5.653], [3.941, 3.762, 10.02], [2.364, 9.515, 6.178], [7.235, 5.285, 6.307], [9.982, 9.84, 17.135], [2.669, 2.84, 10.487], [0.686, 7.899, 9.642], [1.557, 4.618, 14.523], [7.507, 5.706, 11.866], [4.112, 3.984, 8.369], [5.928, 7.349, 8.317], [10.37, 1.303, 5.969], [7.452, 7.005, 12.791], [1.828, 1.169, 12.447], [1.483, 3.366, 7.661], [0.159, 2.97, 11.79], [3.69, 7.022, 12.615], [6.529, 4.58, 12.48], [3.56, 5.186, 10.755], [8.346, 4.826, 5.19], [8.508, 3.74, 15.719], [3.386, 5.374, 20.999], [10.385, 0.123, 20.996], [8.802, 1.654, 19.182], [6.885, 7.902, 20.809], [6.058, 2.236, 16.799], [9.05, 6.683, 15.55], [3.2, 8.326, 18.621], [5.307, 6.787, 19.103], [1.538, 1.482, 19.09], [2.372, 4.307, 15.906], [10.386, 3.9, 22.385], [3.557, 6.772, 17.121], [8.634, 2.607, 22.756], [8.146, 3.978, 18.404], [1.636, 1.237, 21.279], [3.172, 9.602, 16.964], [5.135, 7.859, 22.765], [3.386, 3.899, 22.382], [1.496, 9.351, 18.864], [5.137, 1.236, 21.279], [0.464, 3.387, 14.479], [1.785, 6.741, 19.135], [4.97, 9.383, 18.747], [3.384, 2.648, 20.796], [1.324, 0.289, 17.276], [5.044, 1.626, 19.146], [1.64, 5.047, 22.816], [3.386, 0.121, 20.993], [8.636, 6.492, 21.296], [1.635, 2.606, 22.75], [4.352, 4.357, 18.261], [1.619, 5.585, 17.439], [8.636, 10.303, 22.813], [10.386, 5.376, 21.003], [6.979, 8.799, 18.888], [10.385, 9.156, 22.392], [1.476, 10.065, 13.636], [7.52, 8.188, 17.071], [5.136, 2.605, 22.751], [10.378, 2.652, 20.798], [7.902, 9.88, 15.997], [5.136, 5.046, 22.814], [10.184, 8.403, 18.697], [10.377, 7.903, 20.81], [8.633, 7.86, 22.771], [0.007, 2.194, 17.025], [6.884, 2.65, 20.796], [5.825, 10.169, 15.622], [8.635, 1.24, 21.282], [6.995, 2.287, 18.554], [5.138, 6.488, 21.292], [6.887, 3.899, 22.384], [0.597, 7.389, 16.932], [3.31, 9.361, 13.751], [0.964, 6.09, 14.781], [4.955, 0.437, 17.25], [3.386, 9.155, 22.388], [6.888, 5.375, 21.001], [1.637, 10.302, 22.81], [10.121, 3.199, 18.754], [5.135, 10.302, 22.811], [1.633, 7.86, 22.763], [8.638, 5.048, 22.817], [8.371, 5.771, 17.209], [3.173, 2.722, 18.747], [6.886, 9.154, 22.39], [1.636, 4.04, 18.771], [1.636, 6.489, 21.293], [6.887, 0.122, 20.996], [3.384, 7.9, 20.808], [8.727, 6.774, 18.956], [6.317, 5.602, 16.798], [3.23, 1.655, 17.079], [1.404, 9.044, 11.885], [4.214, 8.959, 15.33], [7.028, 0.169, 17.87], [4.939, 5.83, 17.737], [10.24, 4.915, 17.455], [5.778, 0.343, 13.71], [9.681, 2.61, 15.496], [5.177, 9.48, 9.597], [8.709, 9.402, 19.483], [8.807, 1.195, 15.157], [6.675, 2.7, 14.996], [2.492, 4.674, 13.194], [2.422, 2.31, 15.493], [2.852, 10.04, 9.849]]}, "structure_after_r2SCAN": {"cell_angstrom": [10.5, 10.5, 28.0], "elements": "O Si Si Si O O O Si O O O Si Si O Si O Si Si Si O Si O O Si O O O Si Si O O O O O Si O O Si O O Si O O O O Si O O Si O O O O Si O Si O O O Si Si O O Si O O O O O O O O O O O O O O O Hf O O O Hf O O O Hf O O Hf O Hf O O O O Hf O O O Hf O O Hf O O Hf Hf Hf O O O Hf O Hf O O O O O Hf Hf Hf Hf O O O Hf Hf O O Hf O O O Hf Hf Hf O Hf O O O O O O Li O V O Li V Li O O Li O Li Li", "tags": "0011110000011011100100011010011000111010011111001101010011111000110111101221211111121212122121112112222112212112212122121212211112221222112122211111111111111111", "positions_angstrom": [[3.377, 3.662, 5.86], [4.443, 4.417, 6.844], [7.304, 6.743, 8.926], [4.447, 8.874, 12.41], [7.039, 6.076, 10.368], [0.594, 8.953, 14.199], [4.053, 10.207, 8.309], [3.452, 9.07, 7.306], [10.32, 10.194, 5.674], [0.429, 7.787, 6.957], [9.6, 4.135, 7.172], [0.354, 7.672, 15.096], [7.425, 8.687, 12.85], [0.727, 4.237, 5.217], [6.369, 3.197, 11.833], [5.869, 8.96, 13.253], [0.838, 8.074, 11.203], [1.226, 7.245, 8.306], [0.24, 4.218, 8.29], [5.158, 3.263, 10.723], [5.361, 7.169, 6.789], [0.87, 9.965, 8.129], [9.397, 2.346, 5.183], [8.771, 8.992, 10.368], [0.866, 1.319, 9.866], [4.699, 8.564, 6.402], [7.84, 2.937, 11.072], [9.644, 3.925, 5.585], [10.428, 0.563, 8.804], [1.543, 6.719, 11.765], [9.223, 10.361, 9.633], [4.219, 6.012, 6.722], [7.773, 5.666, 7.816], [6.551, 6.678, 5.797], [1.38, 2.263, 11.08], [4.501, 9.61, 11.038], [9.934, 3.85, 9.608], [0.819, 9.331, 6.629], [6.156, 2.237, 13.073], [2.749, 7.837, 8.144], [1.814, 3.294, 6.063], [8.345, 7.96, 9.186], [1.848, 1.09, 15.002], [8.276, 9.482, 13.948], [9.054, 5.114, 11.782], [3.064, 6.138, 11.905], [6.019, 4.172, 6.452], [0.948, 5.666, 8.402], [9.299, 3.667, 11.076], [7.496, 9.314, 11.327], [9.992, 1.498, 7.551], [9.759, 8.358, 11.518], [1.41, 1.772, 5.653], [3.878, 3.959, 9.982], [2.364, 9.515, 6.178], [7.235, 5.285, 6.307], [10.411, 10.416, 16.843], [2.461, 3.259, 10.386], [0.645, 7.877, 9.631], [2.014, 5.01, 14.406], [7.569, 5.786, 11.878], [4.112, 3.984, 8.369], [5.928, 7.349, 8.317], [10.37, 1.303, 5.969], [7.618, 7.088, 12.802], [2.111, 1.453, 12.234], [1.483, 3.366, 7.661], [0.021, 2.873, 11.788], [4.056, 7.3, 12.396], [6.543, 4.706, 12.505], [3.672, 5.476, 10.565], [8.346, 4.826, 5.19], [8.904, 4.07, 15.386], [3.816, 5.985, 20.674], [10.815, 0.734, 20.671], [9.213, 2.247, 18.86], [7.315, 8.513, 20.484], [6.445, 2.75, 16.472], [9.429, 6.964, 15.182], [3.63, 8.876, 18.309], [5.708, 7.371, 18.768], [1.957, 2.079, 18.772], [2.816, 4.673, 15.774], [10.816, 4.511, 22.06], [3.969, 7.3, 16.781], [9.064, 3.218, 22.431], [8.511, 4.556, 18.06], [2.066, 1.848, 20.954], [3.605, 10.105, 16.665], [5.565, 8.47, 22.439], [3.816, 4.51, 22.057], [1.917, 9.911, 18.551], [5.568, 1.847, 20.954], [0.883, 3.863, 14.213], [2.219, 7.318, 18.801], [5.399, 9.948, 18.466], [3.814, 3.259, 20.47], [1.767, 0.835, 16.987], [5.464, 2.197, 18.827], [2.07, 5.658, 22.491], [3.816, 0.732, 20.668], [9.066, 7.103, 20.971], [2.065, 3.217, 22.424], [4.884, 4.892, 17.982], [1.996, 6.147, 17.129], [9.066, 10.914, 22.488], [10.817, 5.987, 20.678], [7.419, 9.388, 18.595], [10.815, 9.767, 22.066], [1.807, 10.376, 13.41], [8.129, 8.677, 16.855], [5.566, 3.216, 22.426], [10.808, 3.263, 20.473], [8.362, 10.392, 15.719], [5.566, 5.657, 22.489], [10.577, 8.997, 18.392], [10.807, 8.514, 20.485], [9.063, 8.471, 22.446], [0.405, 2.694, 16.7], [7.314, 3.261, 20.471], [6.256, 10.592, 15.397], [9.065, 1.851, 20.956], [7.4, 2.862, 18.21], [5.568, 7.099, 20.967], [7.317, 4.51, 22.059], [0.82, 7.901, 16.678], [3.585, 9.605, 13.62], [1.499, 6.51, 14.787], [5.374, 0.953, 16.954], [3.816, 9.766, 22.063], [7.318, 5.986, 20.676], [2.067, 10.913, 22.485], [10.561, 3.742, 18.415], [5.565, 10.913, 22.486], [2.063, 8.471, 22.438], [9.068, 5.659, 22.492], [8.78, 6.368, 16.991], [3.6, 3.306, 18.393], [7.316, 9.765, 22.065], [2.068, 4.619, 18.469], [2.066, 7.1, 20.968], [7.317, 0.733, 20.671], [3.814, 8.511, 20.482], [9.164, 7.328, 18.751], [6.734, 6.234, 16.462], [3.646, 2.152, 16.772], [1.679, 9.372, 11.571], [4.7, 9.291, 15.126], [7.472, 0.713, 17.556], [5.361, 6.391, 17.408], [10.627, 5.441, 17.19], [6.038, 0.518, 13.541], [10.096, 3.004, 15.144], [5.367, 9.648, 9.436], [9.128, 10.001, 19.217], [9.274, 1.547, 14.772], [6.839, 3.184, 14.673], [2.948, 5.018, 13.093], [2.988, 2.652, 15.074], [3.039, 10.162, 9.982]]}, "run_times": ["melt and quench of 2 cells with the learned potential PET-MAD, 64 runs (160 atoms): 2,052 to 5,844 s each on 4 vCPUs (AMD EPYC, Intel Xeon).", "r²SCAN relaxation, 127 runs (160 atoms): 99 to 671 s each on 16 vCPUs (AMD EPYC, Intel Xeon).", "HSE06 single point, 4 runs (160 atoms): 463 to 882 s each on 16 vCPUs (AMD EPYC, Intel Xeon)."]}